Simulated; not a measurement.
{"formula": "Ga4SnSb2Se", "space_group": "I-42m", "property": "surface energy and band edges", "of": {"face": "(0 0 1)", "termination": "half a plane of Sb, with 2 Ga at 1.54 Å beneath it as cut"}, "method": {"name": "r²SCAN+rVV10 on a slab, with HSE06 for the band edges that are marked so", "program": "dft", "known_error": "In our tests on ten faces, ionisation energies were on average 0.4 eV off in HSE06 and 0.8 in r²SCAN, and up to 1.1 and 1.7 too low (MgO), and seven faces' affinities 0.3 and 0.4 eV off on average, and up to 0.9 and 1.2; the surface energy is untested."}, "notes": ["The cut leaves half of one plane on each side, and a face that ends in a whole plane can have very different values.", "The cut breaks 11.0 Ga–Sb (2.63 Å) bonds per nm², for the two new faces together.", "The slab is bare and stoichiometric. A learned potential (PET-OMat) chose its cut and starting positions, from which r²SCAN+rVV10 relaxed it, with its middle held. A reconstruction may have been missed.", "The remaining notes are on the crystal's structure and ground state.", "The ground state's two gaps alone don't show whether spin–orbit coupling has inverted the bands.", "With spin–orbit coupling a gap in r²SCAN+rVV10 is usually too narrow, unless the bands are inverted, so it needn't be nearer the real one than the gap without."], "caution": "Some of these results are doubtful; see the notes after them.", "values": {"surface_energy_J_per_m2": 0.9, "ionisation_energy_eV": 4.77, "electron_affinity_eV": 4.42, "ionisation_energy_hse06_eV": 4.88, "electron_affinity_hse06_eV": 4.21, "gap_at_face_eV": 0.35, "tensile_surface_stress_averaged_over_directions_N_per_m": 0.8, "outer_atoms_move_out_from_slab_middle_A": {"Sb": 0.09}}, "structure": {"cell": {"a": 6.032, "c": 12.081}, "sites": [["Ga", "8i", 0.2473, 0.2473, 0.3778], ["Sn", "2a", 0, 0, 0], ["Sb", "4d", 0, 0.5, 0.25], ["Se", "2b", 0, 0, 0.5]], "relaxed_in": "r²SCAN+rVV10", "starting_structure": "a calculated one from the Alexandria database", "slab": {"atoms": 64, "thickness_A": 24.2, "surface_cell": {"a": 6.03, "b": 12.06, "gamma": 90.0}}}, "ground_state": {"method": "r²SCAN+rVV10", "program": "dft", "energy_above_hull_meV_per_atom": 47, "magnetic_order": "none"}, "notes_on_the_results": {"notes": ["Relaxing forms new Sb–Sb bonds of 2.91 Å.", "The values leave out spin–orbit coupling, which takes the crystal's gap from 0.35 to 0.23 eV, and can move both band edges. If it inverts the bands, the real face may have states that cross the gap.", "Another cut of this face gives 0.82 J/m², as the mean of its two sides.", "Another cut of this face, which the learned potential puts about as low or lower, wasn't calculated to the end or failed a check.", "The remaining notes are on the crystal's structure and ground state.", "In r²SCAN+rVV10, a gap as narrow as this crystal's is often half the real one, or less."]}, "run_times": {"this_property": ["The learned potential PET-OMat, first guess at the structure, which DFT may not use (8 atoms): 7 s on 4 vCPUs (AMD EPYC).", "The learned potential PET-OMat, screening and relaxations of candidate slabs, 3 runs (at most 128 atoms): from 63 s (1 face) to 4.8 min (13 faces) on 16 vCPUs, summing to 7.9 min.", "r²SCAN+rVV10 single point, 32 runs: from 13 s (24 atoms, 9 k-points, cell with vacuum) to 4.5 min (64 atoms, 40 k-points, cell with vacuum) on 16 vCPUs (AMD EPYC), summing to 27 min.", "r²SCAN+rVV10 single point, 3 runs: from 21 s (8 atoms, 150 k-points) to 45 s (16 atoms, 105 k-points) on 4 vCPUs (AMD EPYC), summing to 95 s.", "r²SCAN+rVV10 single point, 3 runs: from 7 s (8 atoms, 128 k-points) to 53 s (16 atoms, 96 k-points) on 4 vCPUs, summing to 86 s.", "r²SCAN+rVV10 relaxation in a fixed cell, 12 runs (cell with vacuum): from 30 s (24 atoms, 16 k-points, 6 steps) to 1.8 min (64 atoms, 8 k-points, 7 steps) on 16 vCPUs (AMD EPYC), summing to 12 min.", "r²SCAN+rVV10 single point with band energies, 6 runs (cell with vacuum): from 50 s (32 atoms, 20 k-points, bands at 20 k-points) to 2.8 min (64 atoms, 12 k-points, bands at 17 k-points) on 16 vCPUs (AMD EPYC), summing to 10 min.", "r²SCAN+rVV10 single point with band energies, 2 runs (8 atoms, bands at 1 k-point): 9 s (75 k-points) and 12 s (5×5×5 k-mesh) on 4 vCPUs (AMD EPYC).", "HSE06 single point with band energies (8 atoms, 75 k-points, bands at 2 k-points): 27 s on 16 vCPUs (AMD EPYC).", "HSE06 single point, 6 runs (cell with vacuum): from 61 s (24 atoms, 9 k-points) to 4.8 min (48 atoms, 6 k-points) on 16 vCPUs (AMD EPYC), summing to 16 min.", "Together these used 20 vCPU-hours.", "These runs were for 8 cuts of its faces together."]}}